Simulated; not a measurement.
{"material": "amorphous Al₂O₃ on SiGe", "family": "amorphous insulators on silicon, germanium and other cubic channels", "design": {"channel": "SiGe", "host": "Al", "guest": "Al", "share": 0.5, "nitrogen": 0}, "what": "one periodic stack of amorphous Al₂O₃ and SiGe(001), with two interfaces", "formula": "Al58Ge44O103Si44", "method": "A stack is periodic, with two abrupt interfaces on SiGe(001), and has no native oxide, interlayer, hydrogen or fixed charge. The insulator has just enough extra anions to take the electrons of the faces' cut bonds. The channel is an unstrained, ordered cell of eight atoms, and not a random alloy. The insulator was melted and quenched between the faces by the learned potential PET-MAD, with every mass set to 25 u, under restraints that keep the channel whole, its back bonds free of anions, the anions apart and the film unpolarised. Then r²SCAN relaxed it for up to about eight steps at one k-point, with the channel's inner planes held, and lined up the two sides by the potentials at their atoms. The insulator's edges are medians over 6 cells of the glass alone, which PET-MAD quenched and r²SCAN relaxed. They are from PBE0 with 1/ε∞ of exact exchange, in one snapshot of PET-MAD's zero-point and 300 K vibrations. The channel's edges are HSE06's at r²SCAN's lattice, with the valence edge raised as spin–orbit coupling raises r²SCAN's. The code is our DFT code, but for the channel's lattice and spin–orbit shift and the glass's ε∞, which are VASP's.", "check_against_measurements": {"summary": "This method failed its check, against internal photoemission from one group on 12 channels and photoemission from seven groups on silicon. Between channels, a change in the insulator's conduction edge over the channel's valence edge was 0.68 eV off (root mean square), where 0.5 was allowed and predicting no change gives 0.70. A change of insulator was 0.69 eV off for electrons, against 0.64, and 0.87 for holes, against 0.92. Without silica, both were about twice as far off as predicting no change. Against internal photoemission, the conduction edges of insulators other than silica lay 0.5 eV too low on silicon, on average, and 0.5 eV too high on germanium. Barriers for holes were 0.7 eV too high on average, and Al₂O₃'s and HfO₂'s on silicon 0.9 to 2.3 eV too high. Nine of the alloy channels weren't compared, SiGe among them. The channel's gap, which the barrier for electrons subtracts, is unchecked, as are the density, the permittivity and the bonds.", "properties": {}}, "caveats": ["The potential feels no long-range field, and it sets where the ions near the interface end up, and so the interface's dipole. Melting eight pairs again in r²SCAN moved their mean barriers by up to 0.7 eV, and the standard errors leave that out.", "A stack has a gap if r²SCAN gives it over 0.3 eV at its one k-point. The others are averaged in, and the mean is unsound if they are the majority.", "By our own rule, a cell is partly crystallised if its cations' strongest Bragg peak is over half a perfect crystal's. Glassy ones have 0.15 to 0.4 of it, and some lie between.", "The hybrid's gaps of these glasses can miss those of real films by about 2 eV either way. Silica's is 9.9 eV against a measured 8.9 (Afanas'ev and Stesmans, 2000)."], "this_stack": {"electron_barrier_ev": 2.36, "hole_barrier_ev": 4.009, "r2scan_gap_at_one_k_point_ev": 1.151}, "mean_of_all_stacks": {"electron_barrier_ev": 2.337, "hole_barrier_ev": 4.032, "percent_with_a_gap": 90.0}, "partly_crystallised": false, "strongest_bragg_peak_of_the_cations": 0.188, "mean_atom_of_the_channel_faces": {"bonds_to_insulator_anions": 2.0, "bonds_to_insulator_cations": 0.0, "bonds_along_the_face": 0.0, "share_with_under_four_bonds": 0.0}, "largest_force_left_ev_angstrom": 0.132, "quench_ps": 13.8, "structure_from_learned_potential": {"lattice_angstrom": [[11.106, 0.0, 0.0], [0.0, 11.106, 0.0], [0.0, 0.0, 31.636]], "sites_fractional": [["Si", 0.9959, 0.9762, 0.4392], ["Ge", 0.2705, 0.2589, 0.4384], ["Si", 0.9754, 0.4759, 0.4447], ["Ge", 0.269, 0.7706, 0.4371], ["Si", 0.4847, 0.9768, 0.447], ["Ge", 0.7608, 0.2722, 0.4324], ["Si", 0.4707, 0.4836, 0.4402], ["Ge", 0.7892, 0.7779, 0.4292], ["Si", 0.1189, 0.3756, 0.3995], ["Ge", 0.3895, 0.1159, 0.3973], ["Si", 0.1267, 0.877, 0.3928], ["Ge", 0.3807, 0.627, 0.3948], ["Si", 0.6168, 0.3884, 0.3944], ["Ge", 0.8859, 0.121, 0.3965], ["Si", 0.6214, 0.8815, 0.3972], ["Ge", 0.8971, 0.621, 0.3933], ["Si", 0.0053, 0.2507, 0.3525], ["Ge", 0.2509, 0.0055, 0.3514], ["Si", 0.0109, 0.7501, 0.3495], ["Ge", 0.2439, 0.5015, 0.3532], ["Si", 0.5042, 0.2504, 0.3522], ["Ge", 0.7466, 0.0048, 0.3522], ["Si", 0.5073, 0.7511, 0.3519], ["Ge", 0.7502, 0.5072, 0.3513], ["Si", 0.1223, 0.125, 0.3072], ["Ge", 0.3778, 0.375, 0.3072], ["Si", 0.1223, 0.625, 0.3072], ["Ge", 0.3778, 0.875, 0.3072], ["Si", 0.6223, 0.125, 0.3072], ["Ge", 0.8778, 0.375, 0.3072], ["Si", 0.6223, 0.625, 0.3072], ["Ge", 0.8778, 0.875, 0.3072], ["Si", 0.0027, 0.0, 0.2633], ["Ge", 0.2472, 0.25, 0.2633], ["Si", 0.0027, 0.5, 0.2633], ["Ge", 0.2472, 0.75, 0.2633], ["Si", 0.5027, 0.0, 0.2633], ["Ge", 0.7472, 0.25, 0.2633], ["Si", 0.5027, 0.5, 0.2633], ["Ge", 0.7472, 0.75, 0.2633], ["Si", 0.1223, 0.375, 0.2194], ["Ge", 0.3778, 0.125, 0.2194], ["Si", 0.1223, 0.875, 0.2194], ["Ge", 0.3778, 0.625, 0.2194], ["Si", 0.6223, 0.375, 0.2194], ["Ge", 0.8778, 0.125, 0.2194], ["Si", 0.6223, 0.875, 0.2194], ["Ge", 0.8778, 0.625, 0.2194], ["Si", 0.0027, 0.25, 0.1755], ["Ge", 0.2472, 0.0, 0.1755], ["Si", 0.0027, 0.75, 0.1755], ["Ge", 0.2472, 0.5, 0.1755], ["Si", 0.5027, 0.25, 0.1755], ["Ge", 0.7472, 0.0, 0.1755], ["Si", 0.5027, 0.75, 0.1755], ["Ge", 0.7472, 0.5, 0.1755], ["Si", 0.1223, 0.125, 0.1316], ["Ge", 0.3778, 0.375, 0.1316], ["Si", 0.1223, 0.625, 0.1316], ["Ge", 0.3778, 0.875, 0.1316], ["Si", 0.6223, 0.125, 0.1316], ["Ge", 0.8778, 0.375, 0.1316], ["Si", 0.6223, 0.625, 0.1316], ["Ge", 0.8778, 0.875, 0.1316], ["Si", 0.0024, 0.002, 0.0868], ["Ge", 0.2519, 0.2505, 0.0881], ["Si", 0.0024, 0.4963, 0.0867], ["Ge", 0.2503, 0.7469, 0.087], ["Si", 0.5049, 0.999, 0.0893], ["Ge", 0.7482, 0.2582, 0.0868], ["Si", 0.5015, 0.498, 0.086], ["Ge", 0.7521, 0.7472, 0.0861], ["Si", 0.1303, 0.3755, 0.0436], ["Ge", 0.3926, 0.1317, 0.0463], ["Si", 0.12, 0.8683, 0.0444], ["Ge", 0.382, 0.6261, 0.041], ["Si", 0.6226, 0.3775, 0.0401], ["Ge", 0.8972, 0.1509, 0.0435], ["Si", 0.6238, 0.879, 0.045], ["Ge", 0.8811, 0.6181, 0.0406], ["Si", 0.0528, 0.2395, 0.9933], ["Ge", 0.2455, 0.0139, 0.0087], ["Si", 0.0205, 0.727, 0.9987], ["Ge", 0.2292, 0.5182, 0.9965], ["Si", 0.5236, 0.2327, 0.9969], ["Ge", 0.7379, 0.04, 0.0104], ["Si", 0.5183, 0.7439, 0.0], ["Ge", 0.7244, 0.526, 0.9932], ["O", 0.8377, 0.6056, 0.5691], ["O", 0.0567, 0.0306, 0.7679], ["O", 0.0825, 0.6, 0.5621], ["O", 0.6473, 0.9, 0.8264], ["Al", 0.9541, 0.3351, 0.6769], ["Al", 0.9816, 0.9941, 0.8181], ["Al", 0.1667, 0.3452, 0.9125], ["O", 0.8943, 0.8513, 0.8178], ["Al", 0.1261, 0.3902, 0.7522], ["Al", 0.784, 0.3191, 0.5269], ["O", 0.1989, 0.3186, 0.5699], ["Al", 0.9494, 0.1146, 0.6501], ["O", 0.5573, 0.3559, 0.8952], ["O", 0.4403, 0.298, 0.9629], ["O", 0.0433, 0.4435, 0.7035], ["Al", 0.4335, 0.5749, 0.5416], ["O", 0.2305, 0.5757, 0.8585], ["O", 0.1358, 0.8315, 0.5948], ["Al", 0.8894, 0.7267, 0.8531], ["O", 0.9317, 0.3581, 0.5491], ["O", 0.0686, 0.9509, 0.9129], ["O", 0.3368, 0.8822, 0.67], ["Al", 0.07, 0.6892, 0.6084], ["Al", 0.6264, 0.5052, 0.8989], ["O", 0.9161, 0.0128, 0.6061], ["Al", 0.5824, 0.2671, 0.7664], ["O", 0.6542, 0.7736, 0.6307], ["Al", 0.201, 0.6061, 0.5225], ["O", 0.4728, 0.1531, 0.7667], ["O", 0.5228, 0.4971, 0.5778], ["Al", 0.0554, 0.27, 0.5761], ["O", 0.808, 0.3916, 0.6768], ["O", 0.2799, 0.0867, 0.8047], ["O", 0.1184, 0.6299, 0.9804], ["O", 0.074, 0.6777, 0.7296], ["Al", 0.3809, 0.8796, 0.7273], ["O", 0.7102, 0.1507, 0.884], ["O", 0.6686, 0.2797, 0.7221], ["O", 0.1934, 0.6937, 0.477], ["O", 0.7988, 0.9231, 0.8943], ["Al", 0.6958, 0.2661, 0.6682], ["O", 0.6079, 0.6861, 0.5461], ["Al", 0.4392, 0.053, 0.8078], ["O", 0.3188, 0.5658, 0.7163], ["Al", 0.5837, 0.1712, 0.519], ["O", 0.1073, 0.0357, 0.6488], ["O", 0.6774, 0.9607, 0.5702], ["O", 0.7132, 0.4655, 0.5248], ["O", 0.7373, 0.4872, 0.7697], ["O", 0.4715, 0.5547, 0.9112], ["O", 0.8293, 0.0629, 0.7972], ["O", 0.381, 0.8776, 0.459], ["Al", 0.0365, 0.1731, 0.7479], ["O", 0.5596, 0.4953, 0.6953], ["O", 0.3865, 0.3028, 0.714], ["Al", 0.1631, 0.8452, 0.8781], ["O", 0.2598, 0.4444, 0.9459], ["O", 0.7495, 0.705, 0.8773], ["Al", 0.6504, 0.7462, 0.7284], ["Al", 0.9184, 0.918, 0.9315], ["O", 0.3814, 0.3731, 0.4515], ["O", 0.303, 0.9882, 0.9571], ["O", 0.2411, 0.2157, 0.4936], ["O", 0.3078, 0.4833, 0.5242], ["O", 0.425, 0.559, 0.8255], ["O", 0.1234, 0.9065, 0.8273], ["Al", 0.6574, 0.602, 0.4998], ["Al", 0.2976, 0.4584, 0.8261], ["O", 0.7327, 0.8681, 0.7427], ["O", 0.7192, 0.1954, 0.5572], ["Al", 0.584, 0.2319, 0.8649], ["O", 0.501, 0.7599, 0.8615], ["O", 0.4479, 0.9121, 0.7824], ["O", 0.8493, 0.3331, 0.8397], ["O", 0.3428, 0.14, 0.6483], ["Al", 0.7692, 0.9185, 0.7912], ["Al", 0.199, 0.9559, 0.7798], ["O", 0.284, 0.0253, 0.7288], ["O", 0.6278, 0.6551, 0.9877], ["O", 0.1726, 0.2447, 0.7318], ["Al", 0.0009, 0.2924, 0.8395], ["O", 0.0719, 0.115, 0.5588], ["Al", 0.6848, 0.5499, 0.5741], ["Al", 0.7985, 0.176, 0.8356], ["Al", 0.9487, 0.5248, 0.5427], ["Al", 0.6981, 0.0327, 0.9203], ["O", 0.0142, 0.5271, 0.4906], ["O", 0.4319, 0.6425, 0.6406], ["O", 0.9417, 0.7964, 0.9643], ["O", 0.6874, 0.5355, 0.6283], ["O", 0.0468, 0.3117, 0.9496], ["O", 0.5089, 0.4131, 0.7724], ["O", 0.1912, 0.5122, 0.7809], ["Al", 0.4344, 0.4505, 0.7245], ["O", 0.5613, 0.3089, 0.6424], ["O", 0.7482, 0.6848, 0.4708], ["O", 0.1936, 0.1919, 0.8927], ["Al", 0.3011, 0.209, 0.8489], ["Al", 0.3814, 0.6478, 0.8748], ["Al", 0.0732, 0.5709, 0.8597], ["O", 0.8907, 0.884, 0.4544], ["O", 0.3668, 0.427, 0.6444], ["Al", 0.8058, 0.4743, 0.8196], ["Al", 0.3939, 0.8882, 0.9192], ["O", 0.9705, 0.1385, 0.8484], ["O", 0.5104, 0.5553, 0.4851], ["O", 0.1367, 0.1195, 0.9809], ["Al", 0.3044, 0.8434, 0.5695], ["O", 0.5689, 0.9401, 0.9114], ["O", 0.0396, 0.7226, 0.8771], ["Al", 0.5319, 0.8021, 0.8092], ["O", 0.2875, 0.3082, 0.802], ["Al", 0.7127, 0.4762, 0.7145], ["O", 0.4472, 0.8012, 0.9625], ["Al", 0.4153, 0.4029, 0.9209], ["Al", 0.4713, 0.7939, 0.6498], ["Al", 0.1952, 0.0515, 0.9195], ["O", 0.654, 0.2374, 0.8146], ["O", 0.6244, 0.1322, 0.9782], ["O", 0.6998, 0.2448, 0.4843], ["O", 0.9505, 0.1883, 0.7019], ["O", 0.9395, 0.6657, 0.6452], ["Al", 0.7684, 0.6639, 0.6463], ["O", 0.2527, 0.9719, 0.5446], ["Al", 0.5716, 0.5361, 0.8011], ["Al", 0.076, 0.9862, 0.5951], ["O", 0.5819, 0.683, 0.7764], ["Al", 0.3064, 0.5664, 0.659], ["O", 0.7313, 0.4887, 0.9397], ["O", 0.3199, 0.3604, 0.8765], ["O", 0.4511, 0.8509, 0.5948], ["Al", 0.7645, 0.0718, 0.5924], ["O", 0.2634, 0.804, 0.7585], ["O", 0.0205, 0.3043, 0.7833], ["O", 0.2916, 0.7627, 0.8997], ["Al", 0.5285, 0.4848, 0.6361], ["O", 0.0793, 0.0324, 0.4751], ["O", 0.8152, 0.0184, 0.9607], ["O", 0.9268, 0.5749, 0.8324], ["O", 0.6674, 0.5087, 0.8448], ["O", 0.2915, 0.9723, 0.8828], ["Al", 0.3176, 0.1979, 0.7532], ["O", 0.9961, 0.2642, 0.6287], ["O", 0.5437, 0.047, 0.486], ["O", 0.4532, 0.1471, 0.8538], ["Al", 0.2135, 0.6521, 0.7504], ["Al", 0.2605, 0.0269, 0.6704], ["O", 0.7447, 0.639, 0.7016], ["O", 0.3215, 0.694, 0.5492], ["Al", 0.4074, 0.2755, 0.658], ["O", 0.159, 0.6122, 0.6473], ["O", 0.0759, 0.4054, 0.8695], ["Al", 0.0366, 0.6015, 0.6859], ["Al", 0.3166, 0.3201, 0.5338], ["O", 0.4605, 0.2555, 0.5339], ["O", 0.5136, 0.8026, 0.7055], ["Al", 0.6077, 0.8261, 0.5797], ["Al", 0.173, 0.08, 0.5162], ["O", 0.777, 0.1471, 0.6436], ["Al", 0.6568, 0.8325, 0.8793], ["O", 0.8694, 0.3766, 0.4565]]}, "structure_after_r2scan": {"lattice_angstrom": [[11.106, 0.0, 0.0], [0.0, 11.106, 0.0], [0.0, 0.0, 31.636]], "sites_fractional": [["Si", 0.9887, 0.9724, 0.4381], ["Ge", 0.2649, 0.256, 0.4374], ["Si", 0.9743, 0.4746, 0.4437], ["Ge", 0.2621, 0.7702, 0.4365], ["Si", 0.4782, 0.9742, 0.4458], ["Ge", 0.7575, 0.2735, 0.4324], ["Si", 0.4635, 0.4812, 0.4393], ["Ge", 0.7838, 0.7729, 0.4304], ["Si", 0.116, 0.3723, 0.399], ["Ge", 0.3847, 0.1149, 0.397], ["Si", 0.1224, 0.8755, 0.3923], ["Ge", 0.3757, 0.6273, 0.3945], ["Si", 0.614, 0.3872, 0.3947], ["Ge", 0.8805, 0.1214, 0.3971], ["Si", 0.6184, 0.8771, 0.3981], ["Ge", 0.8944, 0.6217, 0.3935], ["Si", 0.0016, 0.2484, 0.352], ["Ge", 0.2483, 0.0029, 0.3507], ["Si", 0.0085, 0.7486, 0.3489], ["Ge", 0.242, 0.4989, 0.3526], ["Si", 0.5019, 0.2492, 0.3519], ["Ge", 0.7439, 0.0016, 0.3525], ["Si", 0.5052, 0.7498, 0.3516], ["Ge", 0.749, 0.5051, 0.3513], ["Si", 0.1223, 0.125, 0.3072], ["Ge", 0.3778, 0.375, 0.3072], ["Si", 0.1223, 0.625, 0.3072], ["Ge", 0.3778, 0.875, 0.3072], ["Si", 0.6223, 0.125, 0.3072], ["Ge", 0.8778, 0.375, 0.3072], ["Si", 0.6223, 0.625, 0.3072], ["Ge", 0.8778, 0.875, 0.3072], ["Si", 0.0027, 0.0, 0.2633], ["Ge", 0.2472, 0.25, 0.2633], ["Si", 0.0027, 0.5, 0.2633], ["Ge", 0.2472, 0.75, 0.2633], ["Si", 0.5027, 0.0, 0.2633], ["Ge", 0.7472, 0.25, 0.2633], ["Si", 0.5027, 0.5, 0.2633], ["Ge", 0.7472, 0.75, 0.2633], ["Si", 0.1223, 0.375, 0.2194], ["Ge", 0.3778, 0.125, 0.2194], ["Si", 0.1223, 0.875, 0.2194], ["Ge", 0.3778, 0.625, 0.2194], ["Si", 0.6223, 0.375, 0.2194], ["Ge", 0.8778, 0.125, 0.2194], ["Si", 0.6223, 0.875, 0.2194], ["Ge", 0.8778, 0.625, 0.2194], ["Si", 0.0027, 0.25, 0.1755], ["Ge", 0.2472, 0.0, 0.1755], ["Si", 0.0027, 0.75, 0.1755], ["Ge", 0.2472, 0.5, 0.1755], ["Si", 0.5027, 0.25, 0.1755], ["Ge", 0.7472, 0.0, 0.1755], ["Si", 0.5027, 0.75, 0.1755], ["Ge", 0.7472, 0.5, 0.1755], ["Si", 0.1223, 0.125, 0.1316], ["Ge", 0.3778, 0.375, 0.1316], ["Si", 0.1223, 0.625, 0.1316], ["Ge", 0.3778, 0.875, 0.1316], ["Si", 0.6223, 0.125, 0.1316], ["Ge", 0.8778, 0.375, 0.1316], ["Si", 0.6223, 0.625, 0.1316], ["Ge", 0.8778, 0.875, 0.1316], ["Si", 0.0009, 0.0018, 0.0867], ["Ge", 0.2503, 0.2505, 0.0887], ["Si", 0.9992, 0.4965, 0.0867], ["Ge", 0.2487, 0.7465, 0.087], ["Si", 0.5027, 0.9991, 0.0895], ["Ge", 0.7485, 0.2576, 0.0868], ["Si", 0.4989, 0.499, 0.0865], ["Ge", 0.7493, 0.7478, 0.086], ["Si", 0.1246, 0.371, 0.0441], ["Ge", 0.3858, 0.1284, 0.0465], ["Si", 0.116, 0.8659, 0.0441], ["Ge", 0.3768, 0.6225, 0.0404], ["Si", 0.6178, 0.3755, 0.0415], ["Ge", 0.8914, 0.1452, 0.0423], ["Si", 0.6175, 0.8763, 0.0445], ["Ge", 0.8747, 0.6158, 0.0404], ["Si", 0.0464, 0.2337, 0.9942], ["Ge", 0.2415, 0.009, 0.0086], ["Si", 0.0152, 0.7239, 0.9994], ["Ge", 0.2212, 0.5123, 0.997], ["Si", 0.516, 0.2324, 0.999], ["Ge", 0.7292, 0.0366, 0.01], ["Si", 0.5129, 0.7401, 0.9995], ["Ge", 0.7151, 0.5211, 0.9935], ["O", 0.8246, 0.597, 0.5682], ["O", 0.0408, 0.0236, 0.7668], ["O", 0.0683, 0.5933, 0.5621], ["O", 0.6333, 0.8902, 0.8256], ["Al", 0.9373, 0.3271, 0.6755], ["Al", 0.9656, 0.987, 0.8169], ["Al", 0.1528, 0.3373, 0.9123], ["O", 0.8809, 0.8434, 0.815], ["Al", 0.108, 0.3841, 0.7516], ["Al", 0.7693, 0.3158, 0.5282], ["O", 0.1877, 0.313, 0.5689], ["Al", 0.9412, 0.107, 0.6475], ["O", 0.541, 0.3433, 0.8953], ["O", 0.4318, 0.2969, 0.9651], ["O", 0.0243, 0.4351, 0.7035], ["Al", 0.4147, 0.5694, 0.5401], ["O", 0.2163, 0.5661, 0.859], ["O", 0.1199, 0.8196, 0.5964], ["Al", 0.8786, 0.72, 0.8508], ["O", 0.9184, 0.3554, 0.5478], ["O", 0.0594, 0.9429, 0.9133], ["O", 0.3209, 0.8747, 0.6693], ["Al", 0.0497, 0.6799, 0.6086], ["Al", 0.6103, 0.4903, 0.8996], ["O", 0.9069, 0.0075, 0.6037], ["Al", 0.565, 0.2609, 0.7657], ["O", 0.6331, 0.7672, 0.6318], ["Al", 0.1804, 0.5977, 0.5195], ["O", 0.4575, 0.1448, 0.7656], ["O", 0.5046, 0.4954, 0.5771], ["Al", 0.0422, 0.2683, 0.5748], ["O", 0.7916, 0.3841, 0.6759], ["O", 0.2637, 0.0806, 0.8036], ["O", 0.1134, 0.6266, 0.9813], ["O", 0.054, 0.6673, 0.7302], ["Al", 0.3626, 0.8706, 0.7267], ["O", 0.697, 0.1419, 0.8826], ["O", 0.6515, 0.2785, 0.7212], ["O", 0.1829, 0.695, 0.4761], ["O", 0.7933, 0.915, 0.8929], ["Al", 0.6811, 0.2587, 0.6669], ["O", 0.5984, 0.6836, 0.546], ["Al", 0.4221, 0.0455, 0.8067], ["O", 0.2991, 0.557, 0.7159], ["Al", 0.5745, 0.1687, 0.5179], ["O", 0.0978, 0.0323, 0.6456], ["O", 0.6632, 0.9537, 0.5714], ["O", 0.6957, 0.4599, 0.5248], ["O", 0.7173, 0.4796, 0.7703], ["O", 0.4575, 0.5442, 0.9118], ["O", 0.812, 0.0546, 0.796], ["O", 0.3725, 0.8779, 0.4594], ["Al", 0.0217, 0.166, 0.7466], ["O", 0.5407, 0.489, 0.6949], ["O", 0.3721, 0.2952, 0.7135], ["Al", 0.1513, 0.8381, 0.8773], ["O", 0.2465, 0.4363, 0.9463], ["O", 0.7402, 0.6988, 0.8752], ["Al", 0.6306, 0.7358, 0.7287], ["Al", 0.9099, 0.9097, 0.9313], ["O", 0.3746, 0.3709, 0.4505], ["O", 0.296, 0.9818, 0.9566], ["O", 0.2321, 0.2115, 0.4927], ["O", 0.2919, 0.4773, 0.5218], ["O", 0.4111, 0.5504, 0.8262], ["O", 0.1084, 0.9021, 0.827], ["Al", 0.6461, 0.5999, 0.4998], ["Al", 0.2833, 0.4507, 0.8261], ["O", 0.7136, 0.8583, 0.7416], ["O", 0.7058, 0.1895, 0.557], ["Al", 0.5687, 0.2211, 0.8642], ["O", 0.4871, 0.7526, 0.8625], ["O", 0.4296, 0.9029, 0.7827], ["O", 0.8335, 0.3254, 0.8388], ["O", 0.3339, 0.1313, 0.6484], ["Al", 0.7534, 0.91, 0.7895], ["Al", 0.1827, 0.9495, 0.7791], ["O", 0.2677, 0.0171, 0.7281], ["O", 0.6241, 0.6536, 0.9867], ["O", 0.158, 0.2392, 0.7316], ["Al", 0.985, 0.2846, 0.8388], ["O", 0.0523, 0.1175, 0.5559], ["Al", 0.6695, 0.5459, 0.5737], ["Al", 0.7831, 0.1687, 0.8339], ["Al", 0.9369, 0.52, 0.5416], ["Al", 0.6927, 0.0221, 0.918], ["O", 0.018, 0.5214, 0.4906], ["O", 0.4118, 0.6347, 0.6407], ["O", 0.9345, 0.7892, 0.9643], ["O", 0.6694, 0.5312, 0.6278], ["O", 0.035, 0.3035, 0.95], ["O", 0.4914, 0.4061, 0.772], ["O", 0.1743, 0.5039, 0.7812], ["Al", 0.4164, 0.4437, 0.7242], ["O", 0.5465, 0.3038, 0.6417], ["O", 0.746, 0.6764, 0.4719], ["O", 0.1794, 0.1824, 0.8925], ["Al", 0.2859, 0.2017, 0.8487], ["Al", 0.3676, 0.6377, 0.8755], ["Al", 0.0593, 0.562, 0.8589], ["O", 0.884, 0.8814, 0.4548], ["O", 0.3495, 0.4191, 0.6441], ["Al", 0.7897, 0.4675, 0.8197], ["Al", 0.3833, 0.8779, 0.9183], ["O", 0.9539, 0.1306, 0.8473], ["O", 0.4985, 0.5547, 0.4845], ["O", 0.1316, 0.1145, 0.9815], ["Al", 0.2824, 0.832, 0.5713], ["O", 0.5622, 0.9316, 0.911], ["O", 0.0277, 0.7154, 0.875], ["Al", 0.5148, 0.7942, 0.8097], ["O", 0.2747, 0.3011, 0.8021], ["Al", 0.6929, 0.4632, 0.7148], ["O", 0.4389, 0.792, 0.9614], ["Al", 0.3996, 0.3935, 0.9216], ["Al", 0.4547, 0.7853, 0.6496], ["Al", 0.186, 0.0431, 0.9195], ["O", 0.6373, 0.2295, 0.8137], ["O", 0.6158, 0.1312, 0.9809], ["O", 0.695, 0.2421, 0.4839], ["O", 0.9387, 0.1797, 0.6999], ["O", 0.9184, 0.6579, 0.6457], ["Al", 0.7482, 0.6575, 0.6478], ["O", 0.22, 0.9689, 0.5509], ["Al", 0.5573, 0.5272, 0.8012], ["Al", 0.072, 0.9815, 0.5908], ["O", 0.5644, 0.675, 0.7771], ["Al", 0.2863, 0.5574, 0.6585], ["O", 0.7164, 0.4784, 0.9402], ["O", 0.3045, 0.3515, 0.877], ["O", 0.4328, 0.8424, 0.5944], ["Al", 0.7539, 0.0646, 0.5916], ["O", 0.244, 0.7963, 0.7577], ["O", 0.0042, 0.2957, 0.7825], ["O", 0.2783, 0.754, 0.8995], ["Al", 0.5098, 0.481, 0.6355], ["O", 0.0735, 0.0257, 0.4742], ["O", 0.8038, 0.0106, 0.9598], ["O", 0.9136, 0.5659, 0.8312], ["O", 0.6516, 0.4997, 0.8457], ["O", 0.2801, 0.9629, 0.8822], ["Al", 0.302, 0.1919, 0.7528], ["O", 0.9823, 0.2601, 0.6271], ["O", 0.5361, 0.0439, 0.4854], ["O", 0.4375, 0.1382, 0.8528], ["Al", 0.1945, 0.6439, 0.7502], ["Al", 0.2471, 0.02, 0.6693], ["O", 0.725, 0.6285, 0.7024], ["O", 0.3031, 0.6871, 0.5482], ["Al", 0.3937, 0.2688, 0.6574], ["O", 0.1379, 0.6016, 0.6477], ["O", 0.0607, 0.3963, 0.8691], ["Al", 0.0156, 0.5934, 0.6862], ["Al", 0.3056, 0.3158, 0.5329], ["O", 0.4499, 0.2519, 0.5324], ["O", 0.4939, 0.7915, 0.7058], ["Al", 0.5909, 0.8205, 0.58], ["Al", 0.1581, 0.0803, 0.5159], ["O", 0.7641, 0.1403, 0.6426], ["Al", 0.6455, 0.823, 0.8782], ["O", 0.8642, 0.3809, 0.4555]]}, "definitions": "The barrier for holes is the channel's valence edge less the insulator's, and that for electrons is the insulator's conduction edge less the channel's. By our own rule, the glass's valence edge passes over one filled level for every 20 anions, which in oxides usually puts it 0.2 to 0.7 eV under the highest, and with nitrogen can put it further. Its conduction edge passes over up to as many empty levels that are spread over fewer than ten atoms.", "run_times": ["r²SCAN and HSE06 on the channel's crystal in our DFT code (8 atoms): 40 s on 16 vCPUs (AMD EPYC).", "melt, quench and vibrations of the glass with PET-MAD, 6 runs (125 atoms): 1,840 to 2,189 s each on 4 vCPUs (Intel Xeon).", "r²SCAN relaxation of the glass in our DFT code, 6 runs (125 atoms): 111 to 282 s each on 16 vCPUs (AMD EPYC, Intel Xeon).", "levels of the glass in our DFT code, once with HSE06 and twice with dielectric-dependent PBE0, 6 runs (125 atoms): 141 to 354 s each on 16 vCPUs (AMD EPYC, Intel Xeon).", "melt and quench of the insulator on the channel with PET-MAD, 10 runs (249 atoms): 605 to 2,844 s each on 16 vCPUs (AMD EPYC, Intel Xeon).", "r²SCAN relaxation of the stack in our DFT code, 10 runs (249 atoms): 119 to 431 s each on 16 vCPUs (AMD EPYC, Intel Xeon)."]}